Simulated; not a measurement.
{"property": "XPS core-level shifts at a defect", "host": "wurtzite AlN", "formula": "AlN", "space_group": "P6_3mc", "defect": "Sn on a site of Al", "symbol": "Sn_Al(+1)", "charge": 1, "series": ["Core-level shifts of the host's atoms around a guest on a site of Al in wurtzite AlN"], "method": "Every value is calculated by DFT, and not measured, in the plane-wave PAW program VASP 6.6.1. The cell has 160 sites, on a lattice from r²SCAN in our DFT code, with one mean-value k-point, a cutoff of 410 eV and the PAW files Al_GW, N and Sn_d. The start is the lowest state of this charge in an earlier search of many sites, shapes and spins, in r²SCAN and HSE06. Its relaxation is in the meta-GGA r²SCAN, as a closed shell. That state's bonds, charges and core levels are used to choose at most three atoms, within 5.5 Å of the defect. On that structure, r²SCAN, the screened hybrid HSE06 and the GGA PBEsol give each one's binding energy as the difference of two total energies (ΔSCF), without and with a whole core hole. Its electron leaves the cell, the valence electrons relax, and the atoms and the other core electrons are held. The hole has no spin, and there is no spin–orbit coupling. Such an energy holds a constant of the PAW file, so only its shift is given, from a reference in the same supercell. Our own code aligns each cell with the perfect one by its far atoms' core levels, and takes out the potential of a charged defect's images, as Kumagai and Oba's point charges (Phys. Rev. B 89, 195205) in the crystal's calculated static permittivity. Bader charges are from critic2, with the smooth valence density summed in the whole density's basins, so they can differ from all-electron ones. The warm-ups start from neutral atoms' density, which in a charged cell draws a harmless warning from VASP's mixer (BRMIX).", "definitions": "A positive shift is to a higher binding energy. It's that between two peaks of one sample, with one Fermi level, in the limit of few defects. A defect that moves the Fermi level also moves all the peaks together, which isn't counted. A charged defect's own potential is counted, with no screening by free carriers or by a nearby defect of the other sign. The initial-state part is from the Kohn–Sham core level in the ground state, and the screening part is the rest, which is negative where the electrons screen the hole better than at the reference. The final state is the one that an SCF with a closed shell reached, and there are no satellites, widths or intensities. Few atoms lie beside a dilute defect, so a shift doesn't show that its peak could be seen. A small v is a vacancy.", "lab_check": "This method missed its lab check, whose mark was a mean miss of 25%. On 36 shifts of a host's atom with one or two known bonds changed, r²SCAN's mean miss was 0.63 eV, or 56% of the measured shifts' mean size (59% in HSE06 and 52% in PBEsol). Of the 34 that were measured at 0.3 eV or more, it gave 33 the right sign and 1 almost no shift, but it gave the smaller shift of Si–H in silicon the wrong sign. All are lines of O, C, Si, Ge or As, so no metal's line was checked, and none was measured at a lone defect in a bulk crystal. They are of the same bond at a surface, at an interface or in a film, where its strain, screening and charge differ. Our shift was too large in 13 of the 14 where our defect was charged (mostly O–H), and too small in 15 of the 22 where it was neutral. On 6 shifts between two forms of a guest, mostly in heavily doped or implanted samples, r²SCAN's mean miss was 2.55 eV (89%), with every sign right. Most of that miss is from two shifts in SiO₂ between forms of opposite charge, which it made about 2.5 times too large.", "known_error": "In our tests in r²SCAN, a cell about twice as large moved 35 shifts at 16 charged defects by a mean 0.02 eV (1.5% of their mean size) and at most 0.08, and 12 shifts at 6 neutral ones by a mean 0.04 eV (6%) and at most 0.15, at a deep defect in silicon. A cutoff of 600 eV with harder PAW files for the light elements moved 20 shifts by a mean 0.01 eV (0.7%). Like atoms' core levels in the perfect cells differ by up to 0.04 eV, and mostly by under 0.01, so a shift of under 0.1 eV means little. Searching 61 defects again, with three times the random moves, found a lower state at 7 of their 183 stable charges (4%).", "notes": ["Sn's own line isn't given, as this defect is the reference for Sn's other forms in this crystal.", "In our tests on a few gas molecules, the frozen core of this PAW file for Al put two Al 2p shifts a mean 0.15 eV (12%) off all-electron ΔSCF's in PySCF."], "lines": [{"line": "N 1s", "atom": "N4", "which": "the N whose bonds the defect changes most, or one of several such, which is on or near a site of its own, 2.0 Å from the nearest part of the defect", "neighbours_in_r²SCAN": "3 Al at 1.90 to 1.91 Å and 1 Sn at 2.03 Å", "Bader_charge_in_r²SCAN_e": -2.12, "against": "the line of N in the perfect crystal", "shift_eV": {"r²SCAN": 0.98, "HSE06": 1.01, "PBEsol": 0.96}, "agreement_between_methods": "The three methods agree on the sign. They span 0.05 eV, or 5% of their mean size.", "parts_in_r²SCAN_eV": {"initial_state": 1.22, "screening": -0.24}, "alignment_and_images_included_in_r²SCAN_eV": 0.5, "reference_sites_in_r²SCAN": [{"neighbours": "4 Al at 1.89 to 1.90 Å", "Bader_charge_e": -2.4}]}, {"line": "Al 2p", "atom": "Al7", "which": "of the Al at and around the defect, the one with the largest initial-state shift, which is on or near a site of its own, 3.1 Å from the nearest part of the defect", "neighbours_in_r²SCAN": "4 N at 1.87 to 1.91 Å", "Bader_charge_in_r²SCAN_e": 2.4, "against": "the line of Al in the perfect crystal", "shift_eV": {"r²SCAN": 0.52, "HSE06": 0.53, "PBEsol": 0.5}, "agreement_between_methods": "The three methods agree on the sign. They span 0.03 eV, or 6% of their mean size.", "parts_in_r²SCAN_eV": {"initial_state": 0.52, "screening": 0.0}, "alignment_and_images_included_in_r²SCAN_eV": 0.49, "reference_sites_in_r²SCAN": [{"neighbours": "4 N at 1.89 to 1.90 Å", "Bader_charge_e": 2.4}]}], "structure_in_r²SCAN": {"shape": "One Sn lies on a 4-fold site of Al, with 4 N at 2.03 to 2.05 Å.", "largest_force_eV_per_Å": 0.02, "triplet_above_the_closed_shell_at_this_structure_and_k_point_eV": 5.02, "nearest_and_most_shifted_atoms": {"columns": "atom, x, y and z (Å from the defect's middle), Bader charge (e), and initial-state shift (eV; Al 2p and N 1s) from its own site in the perfect crystal, or for one of the defect's own atoms from its reference", "rows": ["Sn1 0.000 0.000 0.000 +1.98 –", "N2 1.669 -0.967 -0.629 -2.12 +1.21", "N3 -1.670 -0.966 -0.629 -2.12 +1.21", "N4 0.000 1.931 -0.628 -2.12 +1.22", "N5 0.000 -0.002 2.050 -2.13 +1.26", "N6 0.000 -0.001 -3.033 -2.39 +0.70", "Al7 0.000 1.831 -2.539 +2.40 +0.52", "Al8 -1.585 -0.918 -2.540 +2.40 +0.52", "Al9 1.586 -0.919 -2.541 +2.40 +0.52", "Al10 0.000 1.835 2.561 +2.40 +0.52", "Al11 1.589 -0.920 2.561 +2.40 +0.52", "Al12 -1.589 -0.920 2.561 +2.40 +0.52", "Al13 3.164 0.001 0.021 +2.40 +0.49", "Al14 -3.164 0.002 0.021 +2.40 +0.49", "Al15 1.587 2.742 0.022 +2.40 +0.50", "Al16 -1.587 2.743 0.022 +2.40 +0.50"]}, "primitive_cell_Å": ["3.1071 0.0000 0.0000", "-1.5536 2.6908 0.0000", "0.0000 0.0000 4.9789"], "supercell_matrix": [[-4, 0, 0], [1, -2, 2], [2, 5, 0]], "nearest_image_Å": 12.4}, "run_times": ["r²SCAN relaxation in VASP, with core levels and a triplet's single point (160 atoms): 605 s on 16 vCPUs (AMD EPYC).", "r²SCAN relaxation of the perfect cell in VASP, with core levels (160 atoms): 205 s on 16 vCPUs (AMD EPYC).", "r²SCAN single point in VASP, and its Bader charges in critic2, 2 runs (160 atoms): 202 to 245 s each on 16 vCPUs (AMD EPYC, Intel Xeon).", "r²SCAN single points without a core hole and with each, in VASP, from a semilocal warm-up, 3 runs (160 atoms): 252 to 377 s each on 16 vCPUs (AMD EPYC).", "HSE06 single point without a core hole, in VASP, from a semilocal warm-up, 2 runs (160 atoms): 558 to 627 s each on 16 vCPUs (AMD EPYC, Intel Xeon).", "HSE06 single point with a core hole, in VASP, from a semilocal warm-up, 4 runs (160 atoms): 383 to 572 s each on 16 vCPUs (AMD EPYC).", "PBEsol single points without a core hole and with each, in VASP, from a semilocal warm-up, 3 runs (160 atoms): 89 to 285 s each on 16 vCPUs (AMD EPYC, Intel Xeon).", "PBEsol single point without a core hole, in VASP, from a semilocal warm-up (160 atoms): 59 s on 16 vCPUs (Intel Xeon)."]}